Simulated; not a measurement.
{"step": "Si–H → bare Si + H in a nearby bond, in a cell of charge +1", "site": "a dangling bond on Si, backed by three C", "place": "0.9 Å into the 4H-SiC from interface 1, the Si face, (0001), of 4H-SiC under Al₂O₃", "stack": "Al₂O₃ on 4H-SiC(0001)", "series": ["H that leaves one passivated site, to end in a nearby bond (at H151, a dangling bond on Si, backed by three C) in a stack of Al₂O₃ on 4H-SiC(0001), by the charge", "the step X–H → bare X + H in a nearby bond, in a cell of charge +1 (X is the site's own atom), at the dangling bonds in a stack of Al₂O₃ on 4H-SiC(0001)"], "model": "The clean cell has 285 atoms and is 11.1 × 11.1 Å in the plane. It repeats 12 Å of 4H-SiC and 12 Å of amorphous Al₂O₃, with no vacuum. The cell is a periodic stack of 12 Å of 4H-SiC(0001), at its own r²SCAN lattice in the plane, and 12 Å of amorphous Al₂O₃, of about 3.1 g/cm³. The channel's two faces have 13 Si–O, 7 C–Al, 6 C–O, 2 C–H and 2 Si–H bonds. The film has just enough oxygen to close every shell. The learned potentials NEP89 and PET-MAD melted the film and cooled it over about 90 ps, with restraints that kept the faces' chosen bonds, the layers and a small dipole, and kept it from crystallising. It was chosen from several such quenches for a clean gap and a weak field in the channel, in r²SCAN. r²SCAN made and undid 12 defects in it, to let it settle, and relaxed its atoms and its period. A real interface has many local structures, and this is only one model. The disorder of so small a cell leaves a built-in field of about 0.9 V/nm in the film, in HSE06, which shifts its levels with depth.", "method": "Plane-wave PAW DFT in our DFT code, with waves that fade out about a cutoff of 510 eV and end at 561, the one k-point (¼, ¼, ¼) and 0.01 eV of Gaussian smearing. A model of springs sketched routes for this step, with its possible partners and the sides from which they meet. A learned potential followed those, and proposed 3 routes. The meta-GGA r²SCAN took a single point at each one's top, and relaxed the ends of each, with all atoms free in a fixed lattice. It ran a climbing-image nudged elastic band of five inner images on 1 of them. The screened hybrid HSE06 then relaxed that route's ends and band again. The values in the double range-separated hybrid HISS are single points on HSE06's structures. A charge's periodic images are removed by this study's own solution of Komsa and Pasquarello's model for layered dielectrics. A band edge is the bulk's in the same functional, lined up by the potential in its layer. Every functional's start, top and end were solved with a search for lower electronic states. This is one step at one site of one model, and another mechanism can be lower. The energies have no vibrations, tunnelling or temperature.", "known_errors": "Against 10 measured activation energies of H₂'s reaction with dangling bonds and of the H's loss, with zero-point terms, HSE06 was 0.35 eV off on average (16% of their size). That missed our marks, but beat predicting no change between like cases. The others' mean misses were: HISS 0.36 eV (17%), r²SCAN 0.39 eV (18%). At the Si and Ge of a channel, its barriers counted from H₂ in the gas were on average 0.33 eV too low (21%), and its energies to free an H atom 0.48 eV too high (18%). Some of the measured barriers count from H₂ dissolved in the oxide, which could move that first error by 0.1 eV (6%) either way. Those are all in Si, SiGe, SiC or SiO₂, and no other material's, passivant's or step's energy was checked. This stack's HSE06 barrier for holes from 4H-SiC into amorphous Al₂O₃, at its (0001) face, is 0.25 eV (14%) under one laboratory's measurement. This stack's HSE06 barrier for electrons from 4H-SiC into amorphous Al₂O₃, at its (0001) face, is 0.89 eV (57%) under one laboratory's measurement. In 162 cases drawn at random, a wider search from another seed found a top over 0.1 eV lower in r²SCAN for 11, by up to 1.05 eV (65% of its barrier). In 124 cases, VASP's r²SCAN barrier on the same structures differed by 0.01 eV on average (0.9%).", "notes": ["In HSE06 and r²SCAN the end lies under 0.03 eV below the top, and so is hardly a minimum.", "In HSE06, HISS and r²SCAN the start has a hole in the stack's own bands, or on atoms further from the site. Its energy then may depend on this thin cell, so no barrier or reaction energy uses it."], "conventions": "The reaction energy is the end's less the start's. Each is this route's own local minimum, with the reactants or the products side by side, and their lowest form can lie well under it. Atoms keep their numbers in the clean stack, but for added ones and the site's own H, which follow those, and z runs across the layers. Each near atom is given in one periodic image, so a bond may cross the cell's edge. An IAO charge is an atom's charge in our DFT code's intrinsic atomic orbitals. This thin cell's gap is wider than the bulk's, so it can hold a carrier on atoms that it would leave in a thick layer.", "bonds_in_HSE06": {"broken": ["C121–Si150", "Si136–H286"], "formed": ["C121–H286", "Si150–H286"]}, "reverse_barrier_eV": {"HSE06": 0.02, "HISS": 0.0, "r²SCAN": 0.02}, "eV over the neutral passivated site alone and a hole at the valence edge of 4H-SiC": {"top": {"HSE06": 2.13, "HISS": 1.89, "r²SCAN": 2.49}, "end": {"HSE06": 2.11, "HISS": 1.89, "r²SCAN": 2.47}}, "paths": {"HSE06": {"distance_along_it_angstrom": [0.0, 0.62, 1.2, 1.89, 2.56, 3.21, 3.68], "uncorrected_energy_eV": [0.0, 0.36, 1.37, 1.74, 1.88, 1.99, 1.97], "lengths_angstrom": {"C121–Si150": [1.88, 1.89, 1.91, 1.94, 2.24, 2.53, 2.45], "C121–H286": [2.7, 2.38, 1.85, 1.17, 1.11, 1.09, 1.1], "Si136–H286": [1.48, 1.47, 1.53, 1.7, 1.98, 2.0, 2.07], "Si150–H286": [3.39, 2.99, 2.59, 2.15, 1.73, 1.68, 1.68]}}, "r²SCAN": {"distance_along_it_angstrom": [0.0, 0.62, 1.3, 1.92, 2.57, 3.22, 3.68], "uncorrected_energy_eV": [0.0, 0.33, 1.7, 1.96, 2.1, 2.18, 2.16], "lengths_angstrom": {"C121–Si150": [1.89, 1.89, 1.92, 1.96, 2.34, 2.62, 2.55], "C121–H286": [2.7, 2.37, 1.7, 1.15, 1.1, 1.08, 1.1], "Si136–H286": [1.47, 1.47, 1.53, 1.75, 2.1, 2.09, 2.14], "Si150–H286": [3.4, 2.97, 2.5, 2.05, 1.72, 1.67, 1.67]}}}, "hydrogen's_vibrations_in_r²SCAN": {"moving_atoms_with_all_others_held": ["H286"], "harmonic_modes_per_cm": {"start": [775, 813, 2255], "top": ["39i", 916, 3114], "end": [570, 1077, 2937]}, "zero_point_energy_to_add_eV": {"barrier": {"H": 0.012, "D": 0.008}, "reverse_barrier": {"H": -0.034, "D": -0.024}, "reaction_energy": {"H": 0.046, "D": 0.032}}}, "electrons_in_HSE06": {"gap of 4H-SiC, eV": 3.13, "start": {"iao_charges": {"H286": -0.12, "Si136": 0.94, "C121": -1.09, "Si150": 1.29}, "hirshfeld_spins": {"C15": 0.17, "O173": 0.15, "C1": 0.14, "O166": 0.14}}, "top": {"iao_charges": {"H286": 0.14, "Si136": 0.82, "C121": -0.93, "Si150": 1.38}, "hirshfeld_spins": {"Si136": 0.55}, "localised orbitals over the valence edge of 4H-SiC": [{"eV": 0.34, "spin": "up", "filling": 1.0, "largest_shares": {"Si136": 0.46, "C133": 0.08}}, {"eV": 2.72, "spin": "down", "filling": 0.0, "largest_shares": {"Si136": 0.41}}]}, "end": {"iao_charges": {"H286": 0.15, "Si136": 0.82, "C121": -0.94, "Si150": 1.37}, "hirshfeld_spins": {"Si136": 0.55}, "localised orbitals over the valence edge of 4H-SiC": [{"eV": 0.3, "spin": "up", "filling": 1.0, "largest_shares": {"Si136": 0.47, "C133": 0.07}}, {"eV": 2.68, "spin": "down", "filling": 0.0, "largest_shares": {"Si136": 0.42}}]}}, "ends_in_HSE06": {"start": [{"atom": "H286", "bonds_angstrom": {"Si136": 1.476}}, {"atom": "Si136", "bonds_angstrom": {"H286": 1.476, "C121": 1.877, "C133": 1.879, "C122": 1.881}, "bond_angles_degrees": [106.4, 106.6, 110.1, 110.6, 111.4, 111.6]}, {"atom": "C121", "bonds_angstrom": {"Si136": 1.877, "Si106": 1.878, "Si150": 1.885, "Si140": 1.885}, "bond_angles_degrees": [107.8, 108.2, 109.4, 110.1, 110.5, 110.9]}, {"atom": "Si150", "bonds_angstrom": {"O165": 1.637, "C135": 1.866, "C129": 1.873, "C121": 1.885}, "bond_angles_degrees": [104.7, 107.8, 109.6, 110.0, 111.9, 112.8]}], "end": [{"atom": "H286", "bonds_angstrom": {"C121": 1.101, "Si150": 1.683}, "bond_angles_degrees": [121.6]}, {"atom": "Si136", "bonds_angstrom": {"C122": 1.845, "C133": 1.88, "C121": 1.903}, "bond_angles_degrees": [107.2, 107.3, 114.6]}, {"atom": "C121", "bonds_angstrom": {"H286": 1.101, "Si140": 1.899, "Si136": 1.903, "Si106": 1.904}, "bond_angles_degrees": [82.3, 94.2, 112.3, 112.5, 113.8, 137.8]}, {"atom": "Si150", "bonds_angstrom": {"O165": 1.586, "H286": 1.683, "C135": 1.785, "C129": 1.821}, "bond_angles_degrees": [77.7, 96.6, 114.1, 115.6, 119.2, 121.7]}]}, "near_atoms_in_HSE06_angstrom": {"start": {"H286": [1.2, 1.38, 1.57], "C121": [0.76, -0.31, -0.49], "Si150": [-0.97, -0.77, 0.1], "Si136": [1.18, 1.43, 0.1], "O165": [-0.89, -0.68, 1.73], "C129": [-2.28, 0.45, -0.47], "Si106": [0.76, -0.29, -2.37], "Si140": [2.04, -1.54, 0.15], "C133": [-0.12, 2.65, -0.49], "Si145": [-1.84, 2.17, 0.09], "C135": [-1.39, -2.48, -0.49], "Al264": [-0.83, 0.71, 2.94], "C105": [-0.96, -0.76, -3.0], "O155": [2.02, -1.74, 1.79], "Si114": [-2.25, 0.46, -2.36], "C91": [1.19, 1.44, -2.98], "Si118": [-0.11, 2.67, -2.36], "O191": [0.51, -0.31, 3.61], "C122": [2.9, 1.95, -0.45], "Si149": [-0.11, -3.7, 0.15], "Si120": [-1.39, -2.49, -2.36], "C128": [3.74, -1.0, -0.45], "C95": [2.04, -1.52, -2.99], "O213": [-0.06, 2.28, 3.34], "Si141": [-3.99, -0.04, 0.18], "Si107": [2.9, 1.94, -2.35], "Si147": [-3.09, -3.0, 0.19], "Si148": [0.29, 4.39, 0.14], "Si138": [3.33, 3.67, 0.14], "O226": [2.73, 1.32, 4.09], "Al200": [1.42, 2.46, 4.26]}, "top, those over 0.1 Å from the start": {"H286": [0.0, 0.0, 0.0], "C121": [0.94, -0.23, -0.5], "Si150": [-1.39, -0.92, 0.23], "Si136": [1.27, 1.53, 0.12], "O165": [-0.98, -0.72, 1.76]}, "end, those over 0.1 Å from the start": {"H286": [-0.15, 0.1, -0.4], "C121": [0.89, -0.23, -0.53], "Si150": [-1.33, -0.91, 0.24], "Si136": [1.25, 1.52, 0.13]}}, "run_times": ["r²SCAN relaxation in our DFT code (285 atoms): 49 s on 16 vCPUs (AMD EPYC).", "r²SCAN single point with a search for lower states in our DFT code, 4 runs (285 atoms): 80 to 356 s each on 16 vCPUs (AMD EPYC, Intel Xeon).", "sketches of the reaction's routes from a model of springs: 4 s on 2 vCPUs (Intel Xeon).", "searches for saddles and their ends with a learned potential, and not DFT (285 atoms): 25 s on one shared H100.", "r²SCAN single point in our DFT code, 3 runs (285 atoms): 60 to 231 s each on 16 vCPUs (AMD EPYC, Intel Xeon).", "r²SCAN relaxation of a reaction's end in our DFT code, 6 runs (285 atoms): 100 to 468 s each on 16 vCPUs (AMD EPYC, Intel Xeon, Intel Xeon 6975P-C).", "r²SCAN elastic band in our DFT code (285 atoms): 1,704 s on 16 vCPUs (AMD EPYC).", "HSE06 relaxation in our DFT code (285 atoms): 221 s on 16 vCPUs (AMD EPYC).", "HSE06 single point with a search for lower states in our DFT code (285 atoms): 33 s on one H200.", "HSE06 relaxation of a reaction's end in our DFT code, 2 runs (285 atoms): 732 to 1,883 s each on 16 vCPUs (AMD EPYC, Intel Xeon).", "HSE06 elastic band in our DFT code (285 atoms): 4,381 s on 32 vCPUs (AMD EPYC).", "HSE06 single point with a search for lower states in our DFT code, 3 runs (285 atoms): 33 to 35 s each on one H100.", "HISS single point with a search for lower states in our DFT code, 3 runs (285 atoms): 43 to 46 s each on one H100.", "HISS single point with a search for lower states in our DFT code (285 atoms): 75 s on one H200.", "r²SCAN displacements of hydrogen in our DFT code, 3 runs (285 atoms): 428 to 641 s each on 16 vCPUs (AMD EPYC 9755, Intel Xeon)."]}